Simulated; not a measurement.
{"formula": "Cu2InGaTe4", "space_group": "I-42m", "property": "relaxed structure and formation energy", "method": {"name": "r²SCAN+rVV10", "program": "dft", "known_error": "On compounds with a large volume per atom in our tests, it missed measured formation enthalpies by 0.06 eV per atom and volumes by 1.7% on average. Its competing phases and elements may have used one too. Put on one zero, their energies agreed within 0.13 meV per atom in nine of ten, but about one magnetic run in fifty ended in another state."}, "notes": ["A learned potential took the relaxation's first steps, and DFT finished it. No distortion of lower symmetry was looked for, except any that an order of spins or orbitals brings, so the crystal may be unstable against one.", "The values with spin–orbit coupling rest on a further run, with no atom moved. All the others leave it out.", "The hull is built from a list of measured and predicted phases of these elements, in the same method. Most of those were relaxed by a learned potential and then loosely by DFT, which in a few left the potential's cell as it was.", "In our tests the cohesive energies of 22 transition metals missed by 0.4 eV per atom on average, and a compound carries its elements' errors in proportion.", "The formation energy is relative to fcc Cu, fcc In, α-Ga and trigonal Te.", "Its two gaps alone don't show whether spin–orbit coupling has inverted the bands.", "r²SCAN+rVV10 puts Cu's and Ag's filled d levels too high, so such a compound's gap is typically 0.6 to 1.1 eV too narrow, and can close.", "With spin–orbit coupling a gap in r²SCAN+rVV10 is usually too narrow, unless the bands are inverted, so it needn't be nearer the real one than the gap without."], "caution": "Some of these results are doubtful; see the notes after them.", "structure": {"cell": {"a": 6.108, "c": 12.145}, "sites": [["Cu", "4d", 0, 0.5, 0.25], ["In", "2a", 0, 0, 0], ["Ga", "2b", 0, 0, 0.5], ["Te", "8i", 0.2376, 0.2376, 0.3631]], "relaxed_in": "r²SCAN+rVV10", "before_relaxation": {"source": "a calculated one from the Alexandria database", "space_group": "I-42m", "cell": {"a": 6.214, "c": 12.307}, "sites": [["Cu", "4d", 0, 0.5, 0.25], ["In", "2a", 0, 0, 0], ["Ga", "2b", 0, 0, 0.5], ["Te", "8i", 0.238, 0.238, 0.3624]]}}, "values": {"formation_energy_eV_per_atom": -0.322, "energy_above_hull_meV_per_atom": 4, "cohesive_energy_eV_per_atom": 3.32, "band_gap_eV": 0.29, "gap_is_direct": false, "least_direct_gap_eV": 0.33, "density_g_per_cm3": 6.03, "volume_Å3_per_atom": 28.31, "magnetic_order": "none", "formation_energy_with_spin_orbit_eV_per_atom": -0.314, "band_gap_with_spin_orbit_eV": 0.12, "least_direct_gap_with_spin_orbit_eV": 0.16, "dimensions_of_bonding": 3, "is_polar": false, "nearest_neighbours_Å": {"Cu–Te": 2.56, "Ga–Te": 2.64, "In–Te": 2.81}, "neighbours": {"Cu": "4 Te at 2.56 Å [CuTe₄ tetrahedron, angles 107 to 115°]", "In": "4 Te at 2.81 Å [InTe₄ tetrahedron]", "Ga": "4 Te at 2.64 Å [GaTe₄ tetrahedron, angles 102 to 113°]", "Te": "2 Cu at 2.56 Å, 1 Ga at 2.64 Å and 1 In at 2.81 Å"}, "lowest_mixture_of_other_formulas": [{"formula": "CuGaTe2", "space_group": "I-42d", "share_of_atoms": 0.5, "formation_energy_eV_per_atom": -0.32, "structure_is_from": "the Materials Project"}, {"formula": "CuInTe2", "space_group": "I-42d", "share_of_atoms": 0.5, "formation_energy_eV_per_atom": -0.333, "structure_is_from": "the Materials Project"}], "energy_above_that_mixture_meV_per_atom": 4}, "measured": ["Measured on InGa(CuTe2)2 (alloy, I-42d): band gap 1.27 eV (film, optical absorption)."], "notes_on_the_results": {"notes": ["With a gap as narrow as this crystal's, r²SCAN+rVV10 can put the wrong valley lowest, as it does in Ge.", "Through its 4 Te, Cu shares corners with 4 Cu (Cu–Te–Cu 115°), 4 In and 4 Ga. Through its 4 Te, In shares corners with 8 Cu and 4 Ga. Through its 4 Te, Ga shares corners with 8 Cu and 4 In.", "Another structure of this formula, one from the Materials Project in space group I-4, is level with the crystal, and has nearly the same volume.", "No moments survive from a start with parallel spins.", "The band gap is indirect, from Γ to the zone-boundary point k = (0.5, 0.5, 0). The least direct gap lies at Γ. Here k is in the reciprocal axes of the conventional cell."]}, "run_times": {"relaxation_and_ground_state": ["The learned potential PET-MAD, first guess at the structure, which DFT may not use (8 atoms): 9 s on 4 vCPUs (Intel Xeon).", "r²SCAN+rVV10 single point, 6 runs (8 atoms): from 9 s (75 k-points, light settings) to 17 s (6×6×6 k-mesh) on 4 vCPUs (AMD EPYC), summing to 76 s.", "r²SCAN+rVV10 relaxation (8 atoms, 75 k-points, 5 steps): 16 s on 4 vCPUs (AMD EPYC).", "r²SCAN+rVV10 single point with band energies, 3 runs (8 atoms, 5×5×5 k-mesh): from 10 s (bands at 3 k-points) to 22 s (bands at 70 k-points) on 4 vCPUs (AMD EPYC), summing to 44 s.", "r²SCAN+rVV10+SOC single point with band energies, 2 runs (8 atoms, 75 k-points): 13 s (bands at 8 k-points) and 19 s (with a search for the band edges over many further k-points) on 16 vCPUs (AMD EPYC).", "Together these used 18 vCPU-minutes."]}}